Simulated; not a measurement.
{"material": "amorphous Ta₂O₅", "defect": "La in place of Ta", "method": "These results are calculated by density functional theory, in the hybrid HSE06 unless a key names another functional. The film is modelled by 6 periodic cells, with no surface, which were chosen from 8 for a low energy and a wide gap. First the learned potential PET-MAD-S 1.6 quenched them from the melt at about 70 K/ps, with springs to keep hot anions from pairing. r²SCAN then aged each by keeping whichever of over 100 local disturbances lowered it, and r²SCAN+rVV10 relaxed it to zero stress. Plain r²SCAN then relaxed its atoms once more. Each site is a random Ta atom of a cell. The film only relaxes about the defect, and isn't melted or annealed with it, so an impurity that was there during growth may be bonded otherwise. Our plane-wave PAW DFT code relaxed each charge at fixed volume and spin, first in r²SCAN (500 eV) from distorted starts and from the neighbouring charges' structures, and then in HSE06 (450 eV) from the best of those, at Γ. Spin–orbit coupling and zero-point motion are left out. Charged cells have Kumagai and Oba's correction, and vertical levels that of Gake et al., both in our own code, with the film's dielectric constants from perturbation theory in r²SCAN, at Γ in one to three of its cells.", "known_error": "In our tests, mostly on vacancies, H and main-group guests in oxides and nitrides, a site's thermodynamic level in HSE06 moved by 0.05 eV in VASP at the same structures (root mean square), by 0.2 in a cell four times as large, and by 0.2 with 60% more starts, which moved a mean of six sites by 0.1. Most hardly moved, and a few by 1 eV or more. Those starts moved HSE06's vertical levels by 0.4 eV, and formation energies in both HSE06 and r²SCAN by 0.2, apart from two sites in Si₃N₄. Where we compared them, HSE06's gaps of such cells lay from about 1.5 eV under measured ones (SiO₂ and AlN) to about 1 over (Nb₂O₅), so whether a level near an edge is in a real film's gap isn't settled.", "check_against_measurements": "In HSE06, eleven vertical levels in amorphous oxides were 0.9 eV from measured absorption, photoemission and detrapping energies (root mean square), which misses our bar of 0.6, though an absorption also has the attraction that these leave out. The error in a change was 1.2 eV, against 2.1 for predicting none. HSE06's thermodynamic levels in two silicate glasses failed against redox potentials in melts: under 80% of pairs were in order, and changes were worse than predicting none. A melt compensates each charge and these cells don't, and the errors follow the defect's charge, by about 1 eV for each unit.", "definitions": "A level is the Fermi level at which two relaxed charges are equal in energy, whatever barrier lies between them. A vertical level keeps the atoms of its first charge, and has no attraction between electron and hole. Each method's edges are its own highest filled and lowest empty levels of the same cell with nothing added. They can be tail states, and they and the film's own traps can lie on the miscoordinated atoms that a fast quench leaves. U is the level at which a charge gains an electron less that at which it loses one. It is given only at sites where every carrier is on or beside the defect, and the spin on the La changes in both steps with no bond between anions made or broken, so its mean needn't be the difference of the mean levels. A carrier counts as spread if under about half of it lies in a sphere of 15 atoms' volume. So small a cell can't hold a shallow, hydrogen-like state. A state with no unpaired electron is spin-restricted. Each method has its own state of each charge, which is the lowest that it found, except that one with a spread carrier has to be 0.7 eV lower to count, and one with a carrier trapped elsewhere 0.5 eV. Charges that weren't tried can be lower, as the film itself can trap further carriers. A bond is any contact within 0.45 Å of the covalent radii's sum that no third atom bridges at over 80°. Formation energies have the Fermi level at the method's own valence edge, and exchange atoms with double hcp La and bcc Ta. They leave out what the glass itself gained, where undoing the defect shows a gain. If the La held all the change, its formal valence would be the charge plus 5. An atom's spin or share is that in its Voronoi cell.", "charges_tried": ["0", "−1", "−2"], "site": "4 of 6", "place_angstrom": [11.18, 10.98, 3.55], "bonds_of_the_Ta_that_was_there_in_r2scan": "O at 1.82, O at 1.85, O at 1.90, O at 1.96, O at 2.15 Å", "the_host_cells_atoms_by_number_of_bonds_in_r2scan": {"O": {"2": 60, "3": 15}, "Ta": {"4": 1, "5": 14, "6": 14, "7": 1}}, "structure_before_relaxing_made_from_the_r2scan_host": {"lattice_angstrom": [[11.385, -0.149, 0.019], [-0.15, 11.592, -0.033], [0.018, -0.032, 11.585]], "positions_angstrom": {"O1": [10.08, 2.67, 7.03], "O2": [6.6, 0.81, 3.03], "O3": [1.36, 6.99, 7.25], "O4": [3.78, 0.42, 7.86], "O5": [0.48, 7.33, 9.8], "O6": [8.26, 4.22, 11.68], "O7": [0.49, 2.14, 9.58], "O8": [6.89, 9.37, 9.47], "O9": [7.6, 3.61, 7.08], "O10": [2.51, 10.36, 0.51], "O11": [4.69, 9.65, 7.81], "O12": [7.02, 8.35, 1.96], "O13": [11.04, 9.82, 5.12], "O14": [7.84, -1.3, 3.63], "O15": [6.18, 9.3, 5.57], "O16": [6.3, 3.47, 1.63], "O17": [4.39, 12.11, 4.33], "O18": [3.3, 6.65, 11.03], "O19": [7.62, 5.57, 5.23], "O20": [2.9, 8.93, 9.8], "O21": [3.16, 3.26, 3.51], "O22": [10.96, 4.2, 2.57], "O23": [5.86, 11.61, 6.14], "O24": [5.0, 9.76, 3.15], "O25": [5.49, 5.91, 6.39], "O26": [0.71, 3.21, 4.6], "O27": [2.99, 5.38, 8.45], "O28": [10.39, 6.23, 0.28], "O29": [1.05, 8.03, 0.74], "O30": [7.23, 1.32, 10.94], "O31": [9.91, 0.61, 10.91], "O32": [1.83, 5.92, 3.08], "O33": [3.13, 7.97, 2.15], "O34": [2.7, 1.44, 5.53], "O35": [10.83, 11.57, 8.2], "O36": [8.93, 3.02, 9.53], "O37": [5.44, 6.15, 1.56], "O38": [9.92, 4.56, 5.12], "O39": [10.57, 9.06, 7.38], "O40": [4.81, 8.71, 12.05], "O41": [4.74, -0.13, -0.85], "O42": [8.76, 2.34, 4.22], "O43": [1.4, 4.73, 10.34], "O44": [5.26, 4.44, 10.68], "O45": [5.44, 7.28, 4.06], "O46": [7.19, 8.03, 7.38], "O47": [10.53, 6.99, 5.65], "O48": [8.61, 5.39, 2.57], "O49": [8.7, 2.24, 1.59], "O50": [7.46, 10.57, 0.38], "O51": [10.63, 3.26, 0.09], "O52": [1.69, 3.47, 1.33], "O53": [5.51, 6.9, 9.08], "O54": [4.97, 2.94, 6.67], "O55": [10.93, 4.89, 8.23], "O56": [8.29, 5.77, 8.56], "O57": [1.56, 8.15, 4.63], "O58": [6.59, 11.63, 8.61], "O59": [1.82, 9.71, 7.11], "O60": [1.99, 11.42, 9.68], "O61": [3.05, 2.33, 10.8], "O62": [9.18, 7.98, 10.01], "O63": [1.12, 0.97, 0.16], "O64": [9.67, 8.7, 1.1], "O65": [7.14, 6.5, 11.04], "O66": [0.72, 9.73, 2.76], "O67": [3.63, 1.03, 1.75], "O68": [6.24, 3.42, 4.28], "O69": [1.26, 0.86, 3.19], "O70": [10.63, 0.6, 5.22], "O71": [8.32, 10.63, 6.8], "O72": [10.82, 6.96, 3.08], "O73": [11.19, 9.85, 10.6], "O74": [8.25, 7.74, 4.51], "O75": [9.77, 11.05, 2.4], "Ta76": [10.14, 10.75, 6.67], "Ta77": [4.39, 1.2, 6.33], "Ta78": [9.17, 4.08, 8.09], "Ta79": [6.02, 10.81, 4.24], "Ta80": [3.07, 0.58, 0.01], "Ta81": [1.41, 4.15, 3.03], "Ta82": [7.3, 2.46, 2.95], "Ta83": [1.27, 3.03, 11.06], "Ta84": [6.26, 4.25, 5.96], "Ta85": [4.24, 5.78, 9.75], "Ta86": [8.92, 2.14, 11.29], "Ta87": [6.42, 4.98, 0.48], "Ta88": [9.8, 4.78, 1.17], "Ta89": [3.02, 1.44, 3.56], "Ta90": [6.43, 11.18, 10.41], "Ta91": [1.08, 5.91, 8.8], "Ta92": [5.16, 7.96, 2.25], "Ta93": [10.33, 2.7, 5.2], "Ta94": [8.29, 9.75, 1.81], "Ta95": [1.19, 7.81, 2.8], "Ta96": [0.49, 8.29, 6.22], "Ta97": [10.72, 8.1, 11.14], "Ta98": [2.96, 10.22, 8.42], "Ta99": [6.54, 9.98, 7.49], "Ta100": [7.51, 7.32, 9.38], "Ta101": [2.94, 8.55, 11.71], "Ta102": [0.22, 0.26, 10.04], "Ta103": [6.63, 7.31, 5.51], "Ta104": [9.4, 6.22, 4.26], "La105": [11.18, 10.98, 3.55]}}, "gap_in_hse06_ev": 5.05, "gap_in_r2scan_ev": 3.94, "levels": [{"charges": "0/−1", "above_valence_edge_in_hse06_ev": 2.35, "below_conduction_edge_in_hse06_ev": 2.7, "above_valence_edge_in_r2scan_ev": 1.45, "notes_on_hse06": ["Here the spin changes on the atoms beside the La, and hardly on the La itself."]}, {"charges": "−1/−2", "above_valence_edge_in_hse06_ev": 1.55, "below_conduction_edge_in_hse06_ev": 3.5, "above_valence_edge_in_r2scan_ev": 0.84, "notes_on_hse06": ["Here the spin changes on the atoms beside the La, and hardly on the La itself."]}, {"charges": "0/−2", "above_valence_edge_in_hse06_ev": 1.95, "below_conduction_edge_in_hse06_ev": 3.1, "above_valence_edge_in_r2scan_ev": 1.15}], "vertical_levels": [{"from_charge": "−1", "to_charge": "−2", "above_valence_edge_in_hse06_ev": 3.44, "below_conduction_edge_in_hse06_ev": 1.61}, {"from_charge": "−2", "to_charge": "−1", "above_valence_edge_in_hse06_ev": 0.16, "below_conduction_edge_in_hse06_ev": 4.89}], "states_in_hse06": [{"charge": "0", "unpaired_electrons": 0, "carriers": "on or beside the defect", "lowest_of_the_charges_tried_at_fermi_levels": "below 1.95 eV", "formation_energy_in_r2scan_ev": 2.18, "bonds_of_the_added_La": "O at 2.18, O at 2.29, O at 2.36, O at 2.56, O at 2.58 Å", "new_bonds_between_anions": ["O57–O66 at 1.44 Å"], "other_minima": [{"uncorrected_energy_over_this_in_hse06_ev": 0.07, "unpaired_electrons": 0}], "unpaired_electrons_tried_in_either_method": [0, 2], "starts": {"HSE06": 3, "r²SCAN": 28}, "largest_force_ev_per_angstrom": 0.013, "relaxed_positions_of_atoms_that_moved_over_0.15_angstrom": {"O1": [10.48, 3.03, 7.22], "O2": [5.96, 1.17, 3.34], "O3": [1.0, 6.88, 7.0], "O4": [3.5, 0.43, 7.66], "O5": [0.7, 7.52, 9.81], "O6": [8.35, 4.19, 11.88], "O7": [0.42, 2.01, 9.62], "O9": [8.11, 3.57, 6.76], "O12": [6.92, 8.36, 2.12], "O13": [11.55, 10.26, 5.45], "O14": [7.48, -0.9, 3.32], "O17": [3.99, 11.76, 4.6], "O20": [3.02, 8.98, 9.93], "O21": [3.47, 3.58, 3.12], "O22": [11.0, 3.88, 2.5], "O24": [4.77, 9.61, 3.24], "O25": [5.71, 5.86, 6.5], "O26": [0.49, 2.96, 4.58], "O27": [2.99, 5.75, 8.39], "O28": [10.51, 6.06, -0.05], "O29": [0.93, 8.02, 0.93], "O32": [1.65, 5.64, 3.39], "O33": [3.02, 7.62, 2.15], "O34": [3.49, 2.33, 5.3], "O35": [10.81, 11.29, 8.37], "O38": [10.13, 4.81, 5.12], "O39": [10.41, 8.83, 7.02], "O40": [4.69, 8.69, 12.22], "O41": [4.72, -0.19, -1.0], "O42": [8.69, 2.55, 4.22], "O43": [1.44, 4.63, 10.06], "O47": [11.1, 7.37, 4.59], "O49": [8.46, 1.92, 1.65], "O52": [1.69, 3.66, 1.17], "O53": [5.48, 7.05, 9.24], "O54": [5.49, 2.83, 6.98], "O55": [10.74, 5.21, 8.58], "O56": [8.06, 5.7, 8.5], "O57": [1.88, 8.65, 4.39], "O59": [1.9, 9.42, 7.27], "O62": [9.25, 7.9, 9.82], "O64": [9.4, 8.44, 0.95], "O66": [1.22, 9.36, 3.31], "O67": [3.97, 1.08, 1.53], "O68": [6.2, 3.6, 4.35], "O69": [1.92, 1.57, 3.08], "O70": [10.3, 0.8, 5.58], "O72": [10.72, 6.42, 2.47], "O73": [11.15, 9.79, 10.79], "O74": [8.39, 7.78, 4.54], "O75": [9.77, 10.64, 2.35], "Ta77": [4.53, 1.26, 6.4], "Ta78": [9.22, 4.13, 8.25], "Ta79": [5.75, 10.77, 4.27], "Ta81": [1.49, 3.79, 3.02], "Ta84": [6.47, 4.21, 6.05], "Ta88": [9.98, 4.86, 1.25], "Ta89": [3.74, 1.77, 3.37], "Ta91": [1.06, 6.09, 8.76], "Ta93": [10.21, 2.86, 5.39], "Ta95": [1.11, 7.41, 2.83], "Ta96": [0.54, 8.47, 6.09], "Ta97": [10.61, 7.98, 11.16], "Ta101": [2.86, 8.54, 11.84], "Ta102": [0.2, 0.16, 10.22], "Ta104": [9.44, 6.22, 4.1], "La105": [11.42, 11.47, 3.5]}}, {"charge": "−1", "unpaired_electrons": 1, "carriers": "on or beside the defect", "formation_energy_in_r2scan_ev": 3.63, "correction_included_in_hse06_ev": -0.02, "bonds_of_the_added_La": "O at 2.21, O at 2.25, O at 2.36, O at 2.49, O at 2.51, O at 2.88 Å", "atoms_with_most_spin": [{"atom": "O66", "spin": 0.87, "from_the_added_atom_angstrom": 2.5, "bonds": "Ta at 1.99, La at 2.49 Å"}, {"atom": "O57", "spin": 0.1, "from_the_added_atom_angstrom": 4.1, "bonds": "Ta at 1.91, Ta at 1.97 Å"}], "other_minima": [{"uncorrected_energy_over_this_in_hse06_ev": 0.07, "unpaired_electrons": 1}, {"uncorrected_energy_over_this_in_hse06_ev": 0.16, "unpaired_electrons": 1}, {"uncorrected_energy_over_this_in_hse06_ev": 2.53, "unpaired_electrons": 1, "carriers": "some trapped elsewhere in the film"}], "unpaired_electrons_tried_in_either_method": [1], "starts": {"HSE06": 5, "r²SCAN": 18}, "largest_force_ev_per_angstrom": 0.031, "relaxed_positions_of_atoms_that_moved_over_0.15_angstrom": {"O1": [10.58, 3.17, 7.18], "O3": [1.03, 6.92, 6.95], "O5": [0.71, 7.62, 9.72], "O9": [8.18, 3.57, 6.68], "O10": [2.51, 10.46, 0.64], "O12": [6.94, 8.27, 2.07], "O13": [11.32, 10.24, 5.3], "O17": [4.44, 11.92, 4.48], "O19": [7.6, 5.48, 4.95], "O20": [3.01, 9.04, 9.94], "O21": [2.92, 3.28, 3.35], "O22": [10.77, 3.96, 2.44], "O23": [6.05, 11.54, 6.12], "O25": [5.7, 5.7, 6.46], "O26": [0.33, 2.82, 4.35], "O27": [3.01, 5.84, 8.36], "O28": [10.54, 6.16, -0.13], "O29": [0.93, 8.12, 0.84], "O32": [1.52, 5.83, 3.4], "O33": [2.94, 7.84, 2.19], "O34": [3.23, 2.0, 5.51], "O35": [10.94, 11.38, 8.33], "O38": [10.08, 4.79, 5.01], "O39": [10.51, 8.88, 7.14], "O40": [4.69, 8.72, 12.23], "O42": [8.67, 2.54, 4.19], "O43": [1.53, 4.73, 10.03], "O45": [5.39, 7.2, 4.17], "O47": [10.93, 7.33, 4.71], "O48": [8.45, 5.46, 2.42], "O49": [8.63, 2.1, 1.58], "O50": [7.22, 10.42, 0.31], "O52": [1.6, 3.86, 1.18], "O53": [5.46, 7.03, 9.28], "O54": [5.52, 2.8, 6.97], "O55": [10.76, 5.25, 8.61], "O56": [8.08, 5.71, 8.51], "O57": [1.78, 8.55, 4.43], "O59": [1.86, 9.54, 7.23], "O62": [9.24, 7.95, 9.8], "O64": [9.45, 8.48, 0.91], "O66": [0.11, 9.45, 2.85], "O67": [3.87, 1.19, 1.69], "O68": [6.06, 3.25, 4.32], "O69": [1.81, 0.56, 3.37], "O70": [10.13, 0.86, 5.7], "O71": [8.36, 10.47, 6.93], "O72": [10.63, 6.53, 2.46], "O74": [8.33, 7.7, 4.65], "O75": [9.58, 11.02, 1.75], "Ta77": [4.65, 1.22, 6.4], "Ta78": [9.25, 4.2, 8.21], "Ta81": [1.23, 4.07, 2.99], "Ta83": [1.28, 3.15, 10.96], "Ta84": [6.51, 4.11, 5.91], "Ta85": [4.17, 5.91, 9.82], "Ta88": [9.89, 5.0, 1.14], "Ta89": [3.31, 1.46, 3.55], "Ta91": [1.08, 6.17, 8.7], "Ta93": [10.15, 2.85, 5.4], "Ta95": [1.06, 7.7, 2.88], "Ta96": [0.56, 8.49, 5.98], "Ta101": [2.84, 8.62, 11.85], "Ta104": [9.38, 6.22, 4.01], "La105": [10.83, 11.63, 3.46]}}, {"charge": "−2", "unpaired_electrons": 0, "lowest_of_the_charges_tried_at_fermi_levels": "above 1.95 eV", "formation_energy_in_r2scan_ev": 4.47, "correction_included_in_hse06_ev": 0.03, "bonds_of_the_added_La": "O at 2.21, O at 2.23, O at 2.33, O at 2.38, O at 2.57 Å", "other_minima": [{"uncorrected_energy_over_this_in_hse06_ev": 0.16, "unpaired_electrons": 0}], "unpaired_electrons_tried_in_either_method": [0], "starts": {"HSE06": 3, "r²SCAN": 13}, "largest_force_ev_per_angstrom": 0.009, "relaxed_positions_of_atoms_that_moved_over_0.15_angstrom": {"O1": [10.27, 2.93, 7.17], "O3": [1.04, 6.84, 6.95], "O4": [3.59, 0.36, 7.61], "O5": [0.63, 7.51, 9.68], "O6": [8.33, 4.27, 11.8], "O9": [7.81, 3.62, 6.9], "O12": [6.93, 8.25, 2.05], "O13": [11.57, 10.2, 5.32], "O19": [7.52, 5.5, 5.02], "O20": [3.0, 8.98, 9.92], "O21": [3.32, 3.55, 3.25], "O22": [10.89, 3.85, 2.52], "O25": [5.59, 5.82, 6.49], "O27": [3.0, 5.75, 8.38], "O28": [10.46, 6.1, -0.06], "O32": [1.55, 5.76, 3.29], "O33": [2.95, 7.87, 2.18], "O34": [3.09, 2.0, 5.36], "O35": [10.92, 11.34, 8.26], "O36": [8.75, 3.06, 9.56], "O38": [9.99, 4.79, 5.21], "O39": [10.49, 8.87, 7.02], "O40": [4.7, 8.66, 12.18], "O42": [8.73, 2.61, 4.25], "O43": [1.47, 4.66, 10.04], "O47": [10.97, 7.31, 4.67], "O48": [8.5, 5.24, 2.58], "O50": [7.22, 10.41, 0.28], "O52": [1.67, 3.74, 1.16], "O53": [5.46, 7.06, 9.24], "O54": [5.23, 2.85, 6.91], "O55": [10.76, 5.1, 8.47], "O56": [8.1, 5.77, 8.54], "O57": [1.91, 8.33, 4.52], "O59": [1.92, 9.42, 7.26], "O62": [9.24, 7.94, 9.84], "O64": [9.47, 8.5, 0.93], "O66": [0.24, 9.37, 2.75], "O67": [3.92, 1.12, 1.59], "O68": [6.06, 3.26, 4.33], "O69": [1.66, 1.45, 3.04], "O70": [10.38, 0.79, 5.45], "O72": [10.59, 6.44, 2.5], "O74": [8.33, 7.67, 4.67], "O75": [9.49, 11.06, 1.85], "Ta81": [1.38, 4.0, 3.01], "Ta88": [9.93, 4.9, 1.25], "Ta89": [3.41, 1.72, 3.39], "Ta91": [1.05, 6.07, 8.68], "Ta93": [10.3, 2.78, 5.34], "Ta95": [1.01, 7.73, 2.9], "Ta96": [0.67, 8.42, 5.95], "Ta101": [2.85, 8.55, 11.84], "Ta104": [9.38, 6.16, 4.11], "La105": [11.18, 11.34, 3.26]}}]}